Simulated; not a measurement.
{"title": "Diffusion of Al through Ru, by vacancies", "series": ["Al in elemental metals, on the host's site", "Guests in Ru, on the host's site"], "method": "Plane-wave PAW DFT in our DFT code, in a neutral periodic cell of the ideal crystal, of fixed size, at 0 K, with no zero-point energy or spin–orbit coupling. The learned potential PET-OMat-S 1.0 proposed starting structures, and gives none of the values. r²SCAN relaxed them with quicker settings: a 3×3×2 k-mesh, a smearing of 0.2 eV, coarser grids, larger cores for a host's late metals, and plane waves that fade out around 390 eV. r²SCAN's energies are single points at those structures, on a 6×6×5 mesh (interpolated from a coarser one) with that cutoff at 450 eV and a search for lower electronic and magnetic states, and are extrapolated from a smearing of 0.1 eV to none. PBEsol, RPBE and optB86b-vdW gave single points on the coarse mesh, with spin only where r²SCAN has moments and with those structures stretched to each one's own lattice, and take r²SCAN's correction for the mesh.", "search": "The potential found 7 forms and tried 26 paths between them. r²SCAN then made 8 relaxations, screened the saddles that could matter by single points, and made 7 climbing-image elastic bands, from bent starts. No saddle's vibrations were calculated. The search allows one vacancy, within 4.8 Å of the guest, and at most one host atom on a wrong site, so it leaves out clusters of vacancies. This is diffusion through the perfect lattice, while in a real film grain boundaries are often much faster.", "definitions": "The migration barrier is the highest saddle of the lowest path found on which the guest can travel without end, over the defect's lowest form. The pair has to travel as a whole, so the vacancy must also get round the guest, or leave it and come back. A binding energy is positive where the two attract. The activation energies are the highest saddle over the lone guest on its site, with and without the cost of making the vacancy, and hold at low temperature while few guests are paired. But where a vacancy costs less than the binding energy, most guests on these sites are paired in equilibrium, so the one with equilibrium vacancies counts from the pair, and equals the migration barrier. Clusters aren't allowed for. A guest that prefers another sort of site has to pay that difference too. A removed host atom joins the host. A relaxation volume is by how much the defect would swell the crystal at a fixed shape (which the bulk modulus also assumes), and directions are on the conventional cell's three axes.", "known_errors": "Against measurements, the main method's activation energies were 7% off on average (0.23 eV, and at worst 32% too low, for Pt in Pt) for self-diffusion in 9 metals, and 6% off on average (0.22 eV, and at worst 17% too high, for Al in Zr) for 14 solutes in Ni, W, Ti and Zr. Differences between guests in one host were off by 0.28 eV, which is 74% of their mean size, and 10 of the 11 over 0.3 eV had the right sign. That misses our mark for the differences. The barrier wasn't checked apart from the other terms. In tests, a final mesh 1.6 times as dense moved 9 barriers by 0.01 eV on average (0.4% of their size, and 0.03 eV at most), and 21 vacancies' formation energies by 0.03 eV on average (1.4% of their size, and 0.13 eV at most). Cells of twice the size moved 14 barriers by 0.09 eV on average (3.0% of their size, and 0.39 eV at most), and 12 vacancies' formation energies by 0.07 eV on average (2.3% of their size, and 0.29 eV at most). VASP in our DFT code's place moved 7 barriers by 0.01 eV on average (0.3% of their size, and 0.02 eV at most), and 4 vacancies' formation energies by 0.01 eV on average (0.3% of their size, and 0.02 eV at most). The search can miss a lower path or form. Of 53 routes that a test searched again, twice as hard and with other potentials, 4 ended with a saddle or a resting form over 0.1 eV lower, and 2 with one that much higher, by up to 23% of the barrier. Binding energies are less sure in proportion. The denser mesh moved 7 of them by 0.03 eV on average (9% of their size, and 0.06 eV at most), and the larger cells moved 10 by 0.04 eV (10%, and 0.14 eV at most).", "host": {"name": "Ru", "structure": "hexagonal close-packed", "space_group": "P6_3/mmc (194)", "r²SCAN lattice constants, Å": [2.704, 2.704, 4.263], "r²SCAN bulk modulus, GPa": 338, "supercell": "96 sites, at least 10.82 Å from their images"}, "values": {"migration barrier, eV": {"r²SCAN": 2.1, "PBEsol": 2.2, "RPBE": 1.94, "optB86b-vdW": 2.07}, "vacancy's formation energy, eV": {"r²SCAN": 2.82, "PBEsol": 3.04, "RPBE": 2.65, "optB86b-vdW": 2.93}, "activation energy with equilibrium vacancies, eV": {"r²SCAN": 4.71, "PBEsol": 4.98, "RPBE": 4.37, "optB86b-vdW": 4.75}, "binding energy of the lowest pair, eV": {"r²SCAN": 0.22, "PBEsol": 0.26, "RPBE": 0.22, "optB86b-vdW": 0.25}, "activation energy at a fixed concentration of vacancies, eV": {"r²SCAN": 1.89, "PBEsol": 1.94, "RPBE": 1.72, "optB86b-vdW": 1.82}, "r²SCAN binding energy of a pair 4.68 Å apart, partly with the quicker settings, eV": 0.04, "the path's highest hop that moves the guest": {"in which": "the guest moves 2.52 Å", "its top over the lowest pair, eV": {"r²SCAN": 0.89, "PBEsol": 0.88, "RPBE": 0.81, "optB86b-vdW": 0.82}}, "directions": "That barrier is for travel in all three dimensions.", "agreement": "r²SCAN, PBEsol, RPBE and optB86b-vdW put the migration barrier from 1.94 to 2.20 eV, a spread of 12% of r²SCAN's value."}, "rates": {"about": "Each is log₁₀ of a rate in s⁻¹, as ν exp(−E/kT) with that functional's energy. ν is 3.9 THz, the frequency in a sine-shaped well of the limiting hop's r²SCAN height, length and mass. That leaves out the entropy and the number of equivalent hops, which can add two or more decades, and an error of 0.1 eV is 0.75 decades at 400 °C.", "one pair's passages over the highest saddle": {"100 °C": {"r²SCAN": -15.8, "PBEsol": -17.1, "RPBE": -13.6, "optB86b-vdW": -15.3}, "400 °C": {"r²SCAN": -3.2, "PBEsol": -3.9, "RPBE": -1.9, "optB86b-vdW": -2.9}, "800 °C": {"r²SCAN": 2.7, "PBEsol": 2.3, "RPBE": 3.5, "optB86b-vdW": 2.9}}, "one guest atom's, with equilibrium vacancies": {"100 °C": {"r²SCAN": -51.0, "PBEsol": -54.7, "RPBE": -46.4, "optB86b-vdW": -51.6}, "400 °C": {"r²SCAN": -22.6, "PBEsol": -24.7, "RPBE": -20.1, "optB86b-vdW": -23.0}, "800 °C": {"r²SCAN": -9.5, "PBEsol": -10.8, "RPBE": -7.9, "optB86b-vdW": -9.7}}}, "the lowest form, in r²SCAN": {"form": "The guest is on a site of Ru, 0.06 Å from its centre. Empty site: Ru (2.6 Å from the guest).", "guest's nearest atoms' distances, Å": {"Ru": [2.63, 2.63, 2.67, 2.67, 2.69, 2.71, 2.71, 2.71, 2.71, 2.75, 2.75]}, "guest's Bader charge, e": 1.98, "guest's Bader volume, Å³": 5.7, "guest's moment, μB": 0.0, "relaxation volume, Å³": -3.4, "atoms around the guest (x y z from it, Å)": "Ru -1.37 -0.76 2.11; Ru -0.03 1.57 2.11; Ru 1.34 -2.31 -0.04; Ru 2.67 0.00 -0.04; Ru 1.32 -0.76 -2.21; Ru -0.03 1.57 -2.20; Ru -1.38 -0.76 -2.20; Ru 1.34 2.36 -0.03; Ru -1.38 -2.34 -0.03; Ru -2.75 0.03 -0.05; Ru -1.40 2.37 -0.05"}, "the highest saddle, in r²SCAN": {"on a hop in which": "an atom of Ru moves 2.63 Å", "that atom's nearest atoms' distances, Å": {"Ru": [2.42, 2.47, 2.48, 2.9, 2.94, 3.01, 3.03], "Al": [2.46]}, "guest's nearest atoms' distances, Å": {"Ru": [2.46, 2.55, 2.59, 2.59, 2.61, 2.63, 2.67, 2.67, 2.69, 2.77, 2.89]}, "guest's Bader charge, e": 2.05, "guest's Bader volume, Å³": 5.0, "guest's moment, μB": 0.0, "relaxation volume, Å³": -1.8, "atoms around the guest (x y z from it, Å)": "Ru 2.14 -0.42 1.13; Ru -1.20 -0.83 -2.09; Ru -2.59 -0.03 0.08; Ru 0.19 1.54 -2.08; Ru -1.19 2.33 0.08; Ru -1.14 -0.81 2.23; Ru 1.56 -0.79 -2.02; Ru 0.24 1.49 2.21; Ru -1.18 -2.41 0.09; Ru 1.57 2.28 0.10; Ru 1.49 -2.47 0.03"}, "path": {"about": "Energies here are r²SCAN's with the quicker settings, over form A, which is the lowest with the final ones. These hops can be repeated without end, and each round advances the guest by 2.13 Å along [0 0 1] on average.", "forms": {"A": {"energy, eV": 0.0, "form": "The guest is on a site of Ru, 0.06 Å from its centre. Empty site: Ru (2.6 Å from the guest)."}, "B": {"energy, eV": 0.1, "form": "The guest is on a site of Ru, 0.05 Å from its centre. Empty site: Ru (2.7 Å from the guest)."}}, "hops": [{"from": "A", "to": "B", "in which": "an atom of Ru moves 2.63 Å", "top, eV": 2.23}, {"from": "B", "to": "A", "in which": "an atom of Ru moves 2.63 Å", "top, eV": 2.23}, {"from": "A", "to": "A", "in which": "the guest moves 2.52 Å", "top, eV": 0.9}]}, "run_times": ["r²SCAN relaxation of the perfect supercell, in our DFT code (96 atoms): 94 s on 16 vCPUs (AMD EPYC).", "r²SCAN single points at the full cutoff, on the fine mesh with a search for lower electronic states, and on the coarse mesh, in our DFT code, 8 runs (95 to 96 atoms): 882 to 2,142 s each on 16 vCPUs (AMD EPYC).", "single points in PBEsol, RPBE, optB86b-vdW, in our DFT code, 4 runs (95 to 96 atoms): 179 to 1,587 s each on 8 vCPUs (AMD EPYC).", "relaxations of a reference crystal or molecule in each functional, in our DFT code, 4 runs (2 to 4 atoms): 5 to 13 s each on 8 vCPUs (AMD EPYC).", "a search for forms and paths with the learned potential PET-OMat-S 1.0, which only proposes structures (95 atoms): 236 s on 8 vCPUs (AMD EPYC).", "a stretch of the search for the lowest path, which is many r²SCAN relaxations and elastic bands, in our DFT code, 2 runs (95 atoms): 405 to 3,033 s each on 16 vCPUs (AMD EPYC).", "a search for single sites' forms with the learned potential PET-OMat-S 1.0, which only proposes structures, 2 runs (95 to 96 atoms): 53 to 113 s each on 4 vCPUs (AMD EPYC).", "r²SCAN relaxations of one site, in our DFT code, 2 runs (95 to 96 atoms): 80 to 104 s each on 8 vCPUs (AMD EPYC)."]}